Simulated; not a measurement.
{"formula": "Ag2CuP4O12", "space_group": "C2/c", "property": "magnetic ground state among collinear orders", "method": {"name": "r²SCAN", "program": "dft", "known_error": "On insulators without a U in our tests, it told rightly whether a magnet has a net moment or is an antiferromagnet in 124 of 135, missed measured ordered moments by 0.4 μB on average, and gave an order to 9 of 22 that really have none. Its competing phases and elements may have used any of our builds. Put on one zero, their energies agreed within 0.13 meV per atom in nine of ten, but about one magnetic run in fifty ended in another state."}, "notes": ["The moments are spins alone, and a site's is that within a sphere whose radius is about 0.4 of its atom's shortest bond.", "A label such as O4 counts that element's sites, in the structure's order."], "caution": "Some of these results are doubtful; see the notes after them.", "structure": {"cell": {"a": 9.554, "b": 13.109, "c": 7.804, "beta": 95.32}, "sites": [["Ag", "8f", 0.1652, 0.1564, 0.1791], ["Cu", "4e", 0, 0.6389, 0.25], ["P", "8f", 0.1061, 0.1479, 0.6261], ["P", "8f", 0.1331, 0.4251, 0.1703], ["O", "4e", 0, 0.3757, 0.25], ["O", "4e", 0, 0.9025, 0.25], ["O", "8f", 0.0586, 0.1234, 0.4444], ["O", "8f", 0.1117, 0.4626, 0.6446], ["O", "8f", 0.1298, 0.2579, 0.677], ["O", "8f", 0.165, 0.36, 0.0232], ["O", "8f", 0.2465, 0.0855, 0.673]], "relaxed_in": "r²SCAN", "starting_structure": "a calculated one from the Materials Project"}, "values": {"magnetic_order": "ferromagnetic", "kind_of_order_is_decided_in_this_method": false, "net_moment_μB_per_formula_unit": 1.0, "magnetisation_T": 0.048, "site_moments_μB": {"Cu": 0.74, "O4": 0.05, "O5": 0.04}, "list_of_orders": [{"order": "parallel spins", "energy_meV_per_magnetic_atom": 0}, {"order": "spins opposed in all of the Cu–Cu pairs at 5.34 Å and all at 6.56 Å", "energy_meV_per_magnetic_atom": 0.0}, {"order": "spins opposed in none of the Cu–Cu pairs at 5.34 Å and half at 6.56 Å", "energy_meV_per_magnetic_atom": 0.1}, {"order": "spins opposed in half of the Cu–Cu pairs at 5.34 Å and all at 6.56 Å", "energy_meV_per_magnetic_atom": 0.1}]}, "ground_state": {"method": "r²SCAN", "program": "dft", "energy_above_hull_meV_per_atom": 0}, "notes_on_the_results": {"notes": ["By their coarse meshes of k-points, the list's energies can be several meV off.", "The lowest orders that were compared lie within 1 meV per magnetic atom of each other, so in this method the crystal would order only below about 10 K, if at all, unless other pairs of spins couple more strongly.", "The magnetic order is undecided, since the lowest states are too close to rank with confidence. One of them has opposed spins and no net moment, and the values are for another.", "This is the lowest state found from ten collinear starts. The list's distances and energies, per Cu, are from rougher runs with fewer k-points, on the structure relaxed from parallel spins. With the full k-points, and relaxed only where that promised a gain, the best other state lies within 0.1 meV per Cu of it. The list leaves out further states, from +0.1 up.", "Without a U, the gap in r²SCAN of a compound with moments on an open d shell can be several times too narrow."]}}